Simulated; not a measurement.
{"formula": "Ca5V3O13", "space_group": "P6_3/m", "property": "lattice thermal conductivity", "of": {"temperature_K": 300}, "method": {"name": "the phonons' Boltzmann equation with three-phonon, four-phonon and isotope scattering but none by spins, and wave-like tunnelling between branches, on forces from r²SCAN", "program": "The DFT code, phono3py 4.13 and FourPhonon 1.3, with our own scripts for the force constants", "known_error": "In our test of r²SCAN near 300 K on 7 crystals with such strongly damped phonons, it was typically a factor of 1.4 from the measured value, and mostly too low. None of those was a metal or a magnet, or held hydrogen."}, "notes": ["The crystal is taken as perfectly ordered, and any mixing of its elements on one kind of site, as in a solid solution, would usually lower the conductivity, and greatly if their masses differ widely.", "The conductivity is a mean over directions, for the perfect lattice as it is at 0 K, whether or not that survives to this temperature.", "The force constants were fitted to the forces in 34 randomly displaced supercells, with Born charges found by perturbation theory with PBEsol+U, on the crystal as relaxed in that, with a U of 2.4 eV on V.", "The forces are those of the antiferromagnetic state that was calculated, at 0 K. Heat that the spins carry is left out, and so is their scattering of phonons. That scattering would lower the lattice's part, above all where the spins are disordered. In our test at 300 K, MnF₂, MnO and MnTe, and NiO and Fe₂O₃ with a U, came out at 0.7 to 1.4 times their measured conductivities, but Cr₂O₃ at 3.4 times.", "The strongest bonds set the cubic forces' share, which says little of a loosely held atom.", "The carriers' medians are weighted by the heat that each mode carries, and that of the free path needn't be the product of the other two. These medians follow whichever modes still carry the heat, so more scattering can raise them.", "Branches are counted from the lowest at each wavevector.", "The phonons' mesh has 125 wavevectors, and a listed mode's share of the heat is that of all its equivalent wavevectors together. The modes nearest Γ also stand for the longer waves that the mesh misses, so their shares, and those of the lowest frequencies, depend on the mesh. The four-phonon rates are sampled at random, so the lifetime and share of a mode that is scattered mostly that way can be far off.", "Tunnelling between branches is in the conductivity, and is left out of the shares of the heat and of the medians.", "An element's sites are numbered in the order in which the structure lists them.", "The heat capacity and the diffusivity too are the vibrations' alone.", "Wavevectors q are in the reciprocal axes of the conventional cell.", "The remaining notes are on the crystal's structure and ground state.", "Where the moments lie on non-metals, the gap in r²SCAN can be far narrower than a hybrid functional's.", "r²SCAN can choose the wrong magnetic order, or give one to a crystal that really has none."], "caution": "Some of these results are doubtful; see the notes after them.", "values": {"conductivity_W_per_m_K": 1.4, "conductivity_by_axis_W_per_m_K": {"a": 1.3, "b": 1.3, "c": 1.6}, "isotopically_pure_conductivity_W_per_m_K": 1.4, "conductivity_in_100_nm_grains_W_per_m_K": 1.3, "conductivity_by_axis_within_one_100_nm_grain_W_per_m_K": {"a": 1.2, "b": 1.2, "c": 1.5}, "frequency_below_which_heat_is_carried_in_100_nm_grains_cm-1": {"50%": 66, "90%": 254}, "percent_of_heat_by_the_lowest_three_branches_in_100_nm_grains": 45, "lattice_thermal_diffusivity_mm2_per_s": 0.61, "isochoric_heat_capacity_MJ_per_m3_K": 2.29, "heat_carriers": {"median_free_path_nm": 4.7, "median_speed_km_per_s": 2.3, "median_lifetime_ps": 2.2, "percent_of_heat_capacity_that_carries_half_the_heat": 0.84}, "frequency_below_which_heat_is_carried_cm-1": {"50%": 62, "90%": 229}, "percent_of_heat_by_frequency_cm-1": {"0 to 50": 44, "50 to 100": 25, "100 to 150": 12, "150 to 200": 7, "200 to 250": 3, "250 to 300": 4, "300 to 350": 1, "over 350": 5}, "percent_of_heat_by_branch": {"1": 10, "2": 33, "3": 7, "4": 2, "5": 7, "6": 2, "7 to 126": 39}, "modes_that_carry_the_most_heat": [{"branch": 2, "at": "q = (1/5, 0, 0)", "equivalent_wavevectors": 6, "frequency_cm-1": 26, "speed_km_per_s": 3.1, "lifetime_ps": 20, "percent_of_heat": 15.2}, {"branch": 2, "at": "q = (1/5, 0, 1/5)", "equivalent_wavevectors": 12, "frequency_cm-1": 40, "speed_km_per_s": 3.0, "lifetime_ps": 4.6, "percent_of_heat": 7.0}, {"branch": 5, "at": "q = (0, 0, 1/5)", "equivalent_wavevectors": 2, "frequency_cm-1": 66, "speed_km_per_s": 5.9, "lifetime_ps": 4.5, "percent_of_heat": 5.9}, {"branch": 3, "at": "q = (1/5, 0, 0)", "equivalent_wavevectors": 6, "frequency_cm-1": 40, "speed_km_per_s": 4.5, "lifetime_ps": 3.3, "percent_of_heat": 5.4}, {"branch": 1, "at": "q = (1/5, 0, 1/5)", "equivalent_wavevectors": 12, "frequency_cm-1": 31, "speed_km_per_s": 2.3, "lifetime_ps": 4.3, "percent_of_heat": 4.0}, {"branch": 2, "at": "q = (1/5, 1/5, 0)", "equivalent_wavevectors": 6, "frequency_cm-1": 43, "speed_km_per_s": 2.7, "lifetime_ps": 5.3, "percent_of_heat": 2.6}, {"branch": 2, "at": "q = (0, 0, 1/5)", "equivalent_wavevectors": 2, "frequency_cm-1": 32, "speed_km_per_s": 3.3, "lifetime_ps": 5.2, "percent_of_heat": 2.2}, {"branch": 1, "at": "q = (0, 0, 1/5)", "equivalent_wavevectors": 2, "frequency_cm-1": 32, "speed_km_per_s": 3.3, "lifetime_ps": 5.2, "percent_of_heat": 2.2}], "heat_capacity_weighted_anharmonic_linewidth_percent_of_frequency": 5.5, "cubic_forces_at_classical_thermal_displacements_percent_of_harmonic": 16, "four_phonon_percent_of_heat_carrying_phonons_scattering": 25, "tunnelling_percent_of_conductivity": 51}, "structure": {"cell": {"a": 9.872, "c": 6.879}, "sites": [["Ca", "4f", "1/3", "2/3", 0.0027], ["Ca", "6h", 0.2534, 0.0135, 0.25], ["V", "6h", 0.4037, 0.3733, 0.25], ["O", "2a", 0, 0, 0.25], ["O", "6h", 0.1649, 0.6642, 0.25], ["O", "6h", 0.5313, 0.1369, 0.25], ["O", "12i", 0.0884, 0.3396, 0.5545]], "relaxed_in": "r²SCAN", "starting_structure": "a calculated one from the Materials Project"}, "ground_state": {"method": "r²SCAN", "program": "dft", "energy_above_hull_meV_per_atom": 9, "magnetic_order": "antiferromagnetic"}, "notes_on_the_results": {"notes": ["The conductivity would be 23% higher without four-phonon scattering, and unchanged in the relaxation-time approximation.", "Our own correction for the longest sound waves, which phono3py's mesh samples poorly, gives 9% of the conductivity.", "The grains' walls are taken to scatter every phonon. The conductivity in grains includes 0.71 W/(m K) of tunnelling, which was calculated again with the walls' scattering added to the modes' widths. The values by axis within one grain include tunnelling.", "Tunnelling isn't calculated again for the mean values without four-phonon scattering and with one isotope of each element, but is held at 0.71 W/(m K).", "By the fitted force constants, the lowest optical mode at Γ is 34 cm⁻¹, with 58% of its kinetic energy on O (40% on O4 and 11% on O3) and 32% on Ca (30% on Ca1); and the lowest mode of the waves that double the cell, at M, is 45 cm⁻¹, with 66% of its kinetic energy on O (44% on O4) and 26% on Ca (17% on Ca1). Under 40 cm⁻¹ the fit can be off by tens of cm⁻¹, and can hide a weak instability. A mode can be low because its atoms are heavy, so these shares needn't show which atom is held most loosely.", "At 300 K its phonons are strongly damped. Heat then also shifts their frequencies, which is left out, and can change the value by a third or more.", "A separate calculation of its harmonic spectrum, by frozen waves, found no imaginary mode at its own wavevectors.", "The remaining notes are on the crystal's structure and ground state.", "The crystal's relaxation began in space group P6_3 with 42 atoms in the primitive cell, and ended within 0.03 Å of the higher symmetry of space group P6_3/m."]}, "run_times": {"this_property": ["Drawing of randomly displaced supercells: 3 s on 4 vCPUs (AMD EPYC).", "r²SCAN single point, 38 runs (spin-polarised): from 48 s (126 atoms, 4 k-points) to 9.3 min (210 atoms, 12 k-points) on 16 vCPUs, summing to 75 min.", "PBEsol+U single point, 2 runs (42 atoms, spin-polarised): 93 s (36 k-points) and 2.1 min (96 k-points) on 4 vCPUs (Intel Xeon).", "PBEsol+U relaxation (42 atoms, 45 k-points, spin-polarised, 5 steps): 30 s on 16 vCPUs (AMD EPYC).", "PBEsol+U single point with band energies, 2 runs (42 atoms, 96 k-points, spin-polarised): 51 s (bands at 15 k-points) and 2.0 min (bands at 40 k-points) on 16 vCPUs (AMD EPYC).", "PBEsol+U DFPT permittivity and Born charges with their ground state (42 atoms, 96 k-points, 96-point k-mesh for the field's response in a reduced basis, spin-polarised): 9.8 min on one H100 GPU.", "phono3py and FourPhonon, phonon Boltzmann transport with three-phonon scattering and randomly sampled four-phonon processes, after a fit of force constants to given forces (42 atoms, 125 three-phonon q-points): 5.9 min on 16 vCPUs (AMD EPYC).", "Together these used 23 vCPU-hours and 9.8 min of an H100."]}}